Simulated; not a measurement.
{"formula": "BaAl2Te4", "space_group": "I422", "property": "dielectric response", "method": {"name": "r²SCAN perturbation theory for the field, and r²SCAN+rVV10 finite displacements for the vibrations, at 0 K", "program": "dft", "known_error": "In our tests against measurements, in r²SCAN, electronic permittivities of main-group and closed-shell compounds were typically 4% too high (65 crystals), and static ones under 20 were 4% off (85, mostly measured at room temperature)."}, "notes": ["The indices and the reflectance, at normal incidence, hold well below the gap and above the vibrations, and the polarisability is by Clausius and Mossotti's relation. A single permittivity is a mean over directions, and the single index and the reflectance follow from the mean electronic permittivity. The principal indices are listed lowest first, and the birefringence is their spread.", "Tensors have x along a and y in the plane of a and b, and a Born tensor is that of the atom at its site's listed position, with a row for each direction of the field.", "The listed frequencies are harmonic, at Γ and transverse, with each degenerate set given once. Stability away from Γ wasn't calculated.", "The static permittivity is for a cell that keeps its shape, so it leaves out any part from a piezoelectric strain.", "The values leave out spin–orbit coupling.", "The remaining notes are on the crystal's structure and ground state.", "The crystal lies 9 meV per atom above another structure of this formula, a measured one (COD 1536649) in space group P4/nbm.", "The gap in r²SCAN+rVV10 is typically 20 to 30% too narrow, by our tests.", "With spin–orbit coupling a gap in r²SCAN+rVV10 is usually too narrow, so it needn't be nearer the real one than the gap without."], "values": {"static_permittivity": 9.8, "electronic_permittivity": 6.24, "ionic_permittivity": 3.56, "refractive_index": 2.5, "principal_refractive_indices": [2.416, 2.416, 2.656], "birefringence": 0.24, "reflectance_below_the_gap": 0.183, "electronic_polarisability_Å3_per_formula_unit": 37.3, "static_permittivity_tensor": [[8.76, 0, 0], [0, 8.76, 0], [0, 0, 11.9]], "electronic_permittivity_tensor": [[5.84, 0, 0], [0, 5.84, 0], [0, 0, 7.05]], "born_charges_e": [{"site": "Ba", "mean": 2.73, "tensor": [[3.02, 0, 0], [0, 3.02, 0], [0, 0, 2.14]]}, {"site": "Al", "mean": 2.37, "tensor": [[1.95, 0, 0], [0, 1.84, 0], [0, 0, 3.33]]}, {"site": "Te", "mean": -1.87, "tensor": [[-1.7, -0.21, -0.27], [-0.21, -1.7, 0.27], [-0.39, 0.39, -2.2]]}], "infrared_active_frequencies_cm-1": [29, 71, 76, 84, 110, 261, 286, 313], "permittivity_that_each_adds": [0.43, 0.43, 0.32, 0.39, 0.74, 0.02, 0.79, 0.43], "other_optical_frequencies_cm-1": [77, 114, 125, 147, 353], "highest_polar_longitudinal_frequency_cm-1": 331}, "structure": {"cell": {"a": 8.564, "c": 6.699}, "sites": [["Ba", "2a", 0, 0, 0], ["Al", "4c", 0, 0.5, 0], ["Te", "8j", 0.1676, 0.6676, 0.25]], "relaxed_in": "r²SCAN+rVV10", "starting_structure": "a calculated one from the Materials Project"}, "ground_state": {"method": "r²SCAN+rVV10", "program": "dft", "energy_above_hull_meV_per_atom": 9, "magnetic_order": "none"}, "notes_on_the_results": {"notes": ["Of the 3.56 that the ions add to the mean permittivity, 0.79 comes from the vibration at 286 cm⁻¹ (kinetic energy 90% Al), 0.74 from that at 110 cm⁻¹ (64% Te and 33% Ba) and 0.43 from that at 313 cm⁻¹ (86% Al and 14% Te). The lowest vibration that adds 0.1 or more is at 29 cm⁻¹ (57% Te and 42% Ba), and adds 0.43. The polar vibrations' mean frequency, weighted by what each adds and taken over inverse squares, is 67 cm⁻¹.", "The lowest optical vibration's kinetic energy is 57% Te and 42% Ba, and the highest one's 92% Al."]}, "run_times": {"this_property": ["r²SCAN+rVV10 finite-difference Γ-point phonons with their ground state (7 atoms, 4×4×4 k-mesh): 41 s on 16 vCPUs (Intel Xeon).", "r²SCAN DFPT permittivity and Born charges with their ground state (7 atoms, 4×4×4 k-mesh, further k-points of its own for the field's response): 66 s on 4 vCPUs (Intel Xeon).", "Together these used 15 vCPU-minutes."]}}